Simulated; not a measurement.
{"formula": "AlAsO4", "space_group": "C222_1", "property": "refractive index and optical absorption", "method": {"name": "r²SCAN by independent particles, moved to HSE06's gap, without excitons, local fields, phonons or spin–orbit coupling", "program": "dft", "known_error": "In our tests on 54 crystals with direct gaps over 1.2 eV, it missed the refractive index measured below the gap by 3% on average, while Abbe numbers were about a quarter too high, and absorption near the edge was often only half the measured."}, "notes": ["The onsets share the error of HSE06's gap. In our tests on 19 crystals other than halides to which it gave over 6 eV, HSE06 missed the measured gap, mostly an edge of absorption, by 0.65 eV on average, and was usually too narrow.", "The remaining notes are on the crystal's structure and ground state.", "The gap in r²SCAN is typically 20 to 30% too narrow, by our tests."], "caution": "The crystal's structure or ground state is in some doubt; see the notes after the results.", "structure": {"cell": {"a": 7.155, "b": 7.163, "c": 7.096}, "sites": [["Al", "4a", 0.1836, 0, 0], ["As", "4b", 0, 0.3189, 0.25], ["O", "8c", 0.0416, 0.1904, 0.0574], ["O", "8c", 0.184, 0.4551, 0.2979]], "relaxed_in": "r²SCAN", "starting_structure": "a calculated one from the Alexandria database"}, "values": {"refractive_index_at_long_wavelengths": 1.55, "electronic_permittivity": 2.39, "refractive_index_at_589_nm": 1.56, "refractive_index_at_589_nm_by_polarisation": {"along a": 1.55, "along b": 1.55, "along c": 1.57}, "birefringence_at_long_wavelengths": 0.016, "birefringence_at_589_nm": 0.017, "abbe_number": 64, "onset_of_direct_absorption_at_1_per_μm_eV": 7.18, "onset_above_band_gap_eV": 0.95, "onset_of_direct_absorption_at_10_per_μm_eV": 7.49, "direct_absorption_at_589_nm_per_μm": 0, "efficiency_of_an_ideal_solar_cell_0.5_μm_thick_by_direct_absorption_percent": 0.0}, "measured": ["Measured on AlAsO4 (trigonal, P3121): refractive index 1.596 (at 589.6 nm).", "Measured on AlAsO4 (alarsite, P3121): refractive index 1.596 (at 589 nm, in the basal plane).", "Measured on AlAsO4 (alloy, P42/mnm): refractive index 1.95 (at 589 nm, along c)."], "ground_state": {"method": "r²SCAN", "program": "dft", "energy_above_hull_meV_per_atom": 12, "magnetic_order": "none"}, "notes_on_the_results": {"notes": ["Every transition is moved up by 1.25 eV, which makes the least direct gap 6.23 eV, as in HSE06. That is also its band gap.", "The transition across r²SCAN's least direct gap, at Γ, is forbidden or nearly so: its Kane energy 2|p|²/m is under 0.01 eV. The first transition at that point whose mean Kane energy is 1 eV or more lies 1.03 eV higher.", "Direct absorption that is under 1 per μm, but can still matter in a thick piece, begins at the least direct gap of 6.23 eV.", "Some polarisation reaches 1 per μm at 7.05 eV, and at 7.27 eV all of them do, a spread of 0.21 eV. By axis, it is first reached at 7.05 eV along a, 7.13 eV along b and 7.27 eV along c.", "Up to 13 eV, the mean ε₂, smoothed by 0.1 eV, has peaks of 2.3 at 8.8 eV, 2.6 at 11.2 eV and 4.0 at 12.8 eV.", "The remaining notes are on the crystal's structure and ground state.", "The crystal lies 12 meV per atom above another structure of this formula, a measured one (COD 9008401) in space group P3_221."]}, "run_times": {"this_property": ["HSE06 single point (12 atoms, 32 k-points): 15 s on 16 vCPUs (Intel Xeon).", "r²SCAN single point with independent-particle optics (12 atoms, 96 k-points, 48-point k-mesh for the optics, 81 bands, k·p interpolation between the k-points): 54 s on 4 vCPUs (Intel Xeon).", "r²SCAN single point with independent-particle optics (12 atoms, 96 k-points, 1 k-point for the optics, 25 empty bands): 30 s on 4 vCPUs (Intel Xeon).", "Together these used 9.6 vCPU-minutes."]}}